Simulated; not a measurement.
{"formula": "V5GaAl2", "space_group": "I4/mmm", "property": "optical response and colour of a metal", "method": {"name": "r²SCAN", "program": "dft", "known_error": "In our tests on 21 metals, its reflectance near 633 nm missed the measured one by 4 percentage points in the median, but by 19 to 28 in copper, TiN and AuAl₂, and in an earlier test by 38 in VN."}, "notes": ["The spectrum is that of independent particles, without local fields or spin–orbit coupling. The free electrons' damping isn't calculated, but taken as 0.1 eV. The transitions between bands are smeared by 0.1 eV, and their lifetimes, which would smooth peaks and dips, are left out.", "A reflectance is a flat surface's at normal incidence, and the colour is that of its mirror reflection in daylight. They and ε are means over polarisations. The film is free-standing and has that mean ε, and the sunlight is AM1.5G. The sphere is far smaller than the wavelength, and a value for a range is a mean over photon energy.", "These are the figures of the magnetic order that is given, and can change much with that order. The plasma energy and colour can be far off if the moments are false.", "The lowest plasmon is taken as the first energy at which ε₁ rises through zero with an ε₂ under 2, or under 5 if that zero is sharp. The strongest peak of energy loss can lie far higher. Over 8 eV ε₁ often grazes zero, so the plasmon can be many eV wide, and another zero could have counted. Its energy hasn't been tested against measurement."], "caution": "The crystal's structure or ground state is in some doubt; see the notes after the results.", "values": {"unscreened_plasma_energy_of_free_electrons_eV": 3.19, "least_unscreened_plasma_energy_over_polarisations_eV": 3.06, "polarisation_of_plasmon_and_onset": "none, as they are those of the mean ε", "lowest_plasmon_eV": 18.56, "interband_onset_eV": null, "reflectance_percent": {"450 nm": 55, "550 nm": 53, "633 nm": 55, "650 nm": 55}, "permittivity_at_633_nm": {"ε1": 2.0, "ε2": 23}, "interband_ε2": {"0.5 eV": 72, "0.75 eV": 52, "1 eV": 36, "1.25 eV": 32, "1.5 eV": 29, "2 eV": 22, "3 eV": 19, "5 eV": 8.4}, "colour_CIELAB": {"L*": 78, "a*": 1, "b*": -2, "C*": 2}, "sunlight_absorbed_by_an_opaque_piece_percent": 41, "daylight_through_a_10_nm_film_percent": 20, "width_of_hyperbolic_range_eV": 0.0, "absorption_of_a_small_sphere_in_water_um2_per_um3": {"400 to 700 nm": 12, "700 to 1350 nm": 4.5}, "mean_interband_ε2_from_800_to_2500_nm": 42}, "structure": {"cell": {"a": 3.695, "c": 16.377}, "sites": [["V", "2a", 0, 0, 0], ["V", "8g", 0, 0.5, 0.1256], ["Ga", "2b", 0, 0, 0.5], ["Al", "4e", 0, 0, 0.249]], "relaxed_in": "r²SCAN", "starting_structure": "a calculated one from the Alexandria database"}, "ground_state": {"method": "r²SCAN", "program": "dft", "energy_above_hull_meV_per_atom": 64, "magnetic_order": "antiferromagnetic"}, "notes_on_the_results": {"notes": ["The free electrons' plasma energy is 3.19 eV (3.3 across c and 3.1 along c). The mean ε₁ first rises through zero at 1.05 eV, but with an ε₂ of 36 that is too damped to count as a plasmon. The lowest zero that is sharp, or has little loss, is the plasmon at 18.56 eV.", "The mean ε₂ of the transitions between bands is already over 1 at 0.3 eV, the lowest energy that is looked at, so no onset is given. A clear window, in which it stays under 1 just above the plasmon, is looked for only where the plasmon lies under 5 eV.", "At 633 nm, by axis, ε is 4.1 + 23i across c and −2.2 + 21i along c. Depending on the polarisation, it reflects 54% across c and 56% along c, a contrast of 3 points by the unrounded values.", "The absorption of a small sphere of it in water has no strong, clear peak between 0.5 and 5 eV, but rises to 60 μm² per μm³ by 5 eV. The sphere's plasmon needs ε₁ near −3.5 and a small ε₂.", "From 0.83 eV to 1.46 eV, ε₁ is negative for one polarisation and positive for another, and that is the widest of several such stretches. But to count as hyperbolic it has to be larger in size than ε₂ in both, and no such range is 0.05 eV wide. Within that stretch it comes nearest at 1.08 eV, where ε is 6.4 + 37i across c and −10 + 34i along c.", "The remaining notes are on the crystal's structure and ground state.", "DFT often gives a metal weak moments that the real one lacks, so this one's may not be real."]}, "run_times": {"this_property": ["r²SCAN single point with independent-particle optics (8 atoms, 800 k-points, 400-point k-mesh for the optics, 104 bands, k·p interpolation between the k-points, spin-polarised): 49 s on 16 vCPUs (Intel Xeon)."]}}